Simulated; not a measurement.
{"formula": "SrCF", "space_group": "C2/m", "property": "phonon spectrum", "method": {"name": "harmonic phonons by finite displacements in r²SCAN", "program": "The DFT code for the forces and phonopy 4.13 for the interpolation, with our own scripts for the force constants and sums", "known_error": "In our tests of r²SCAN on insulators without moments, the highest optical frequency at Γ, without any longitudinal shift, was typically 1.3% from the measured one (91 crystals) and the entropy at 298 K 1.2% (62), with nine in ten within about 6 and 4%, but one soft polar mode was 30% too low."}, "notes": ["The force constants are from frozen waves at 14 distinct wavevectors, on a superlattice that is at least 16 Å across.", "The LO–TO splitting is from Born charges and ε∞ found by perturbation theory with r²SCAN.", "The sums over the modes are given whether or not the crystal survives to each temperature, and leave out anharmonicity and thermal expansion.", "An instability between the calculated wavevectors could be missed, as could a weak one to a uniform strain.", "The Debye temperature is that of a Debye spectrum with the same mean frequency, and can lie far from the usual one, which rests on the sound waves.", "The dispersion's lines are in the reciprocal axes of the conventional cell, and run from Γ up to the wave that doubles the primitive cell. A point with * is interpolated, which is least sure for the lowest branches, and can make a real mode imaginary. At ζ = 0 the longitudinal modes have their shift for that direction.", "Wavevectors q are in the reciprocal axes of the conventional cell.", "The remaining notes are on the crystal's structure and ground state.", "The gap in r²SCAN is typically 20 to 30% too narrow, by our tests."], "values": {"has_imaginary_modes": false, "highest_frequency_cm-1": 1933, "optical_frequencies_at_gamma_cm-1": [79, 96, 170, 203, 215, 224, 231, 239, 252, 257, 275, 281, 284, 313, 1930], "frequencies_at_zone_boundary_cm-1": {"q = (0, 0, 1/2)": [30, 63, 66, 68, 100, 133, 204, 209, 232, 232, 259, 261, 268, 269, 282, 334, 367, 1930], "q = (1, 0, 1/2)": [86, 90, 114, 116, 149, 172, 192, 196, 219, 226, 247, 253, 259, 266, 272, 297, 337, 1933], "q = (1/2, 1/2, 0)": [87, 98, 106, 128, 163, 174, 179, 186, 209, 238, 248, 248, 259, 269, 292, 319, 324, 1932], "q = (1/2, 1/2, 1/2)": [87, 96, 114, 118, 164, 172, 183, 190, 206, 237, 243, 252, 261, 277, 287, 299, 338, 1932], "q = (1, 0, 0)": [95, 106, 111, 123, 165, 166, 176, 190, 194, 244, 244, 247, 249, 270, 283, 317, 325, 1933]}, "dispersion_cm-1": {"(ζ, 0, 0)": {"ζ = 0": [0, 0, 0, 79, 96, 170, 215, 219, 231, 239, 240, 252, 275, 281, 284, 312, 365, 1930], "ζ = 1/4*": [30, 36, 59, 86, 108, 164, 211, 213, 232, 233, 241, 252, 269, 279, 284, 313, 361, 1931], "ζ = 1/2": [61, 68, 97, 112, 133, 150, 196, 203, 221, 238, 238, 251, 258, 275, 284, 314, 352, 1932], "ζ = 3/4*": [85, 93, 107, 133, 150, 155, 182, 194, 203, 240, 243, 250, 250, 272, 284, 315, 337, 1932], "ζ = 1": [95, 106, 111, 123, 165, 166, 176, 190, 194, 244, 244, 247, 249, 270, 283, 317, 325, 1933]}, "(0, ζ, 0)": {"ζ = 0": [0, 0, 0, 79, 96, 170, 203, 224, 231, 239, 245, 257, 275, 281, 284, 313, 368, 1930], "ζ = 1/4*": [29, 59, 93, 105, 114, 165, 189, 218, 218, 230, 240, 258, 268, 278, 289, 321, 354, 1931], "ζ = 1/2": [73, 108, 119, 146, 153, 161, 174, 198, 212, 222, 237, 247, 271, 281, 290, 319, 323, 1932], "ζ = 3/4*": [102, 113, 122, 146, 159, 160, 171, 191, 203, 223, 231, 252, 274, 277, 293, 309, 313, 1933], "ζ = 1": [95, 106, 111, 123, 165, 166, 176, 190, 194, 244, 244, 247, 249, 270, 283, 317, 325, 1933]}, "(0, 0, ζ)": {"ζ = 0": [0, 0, 0, 79, 96, 170, 203, 215, 231, 239, 252, 253, 275, 281, 284, 311, 374, 1930], "ζ = 1/8*": [12, 19, 29, 78, 94, 166, 203, 214, 230, 238, 254, 254, 272, 280, 283, 315, 373, 1930], "ζ = 1/4*": [22, 37, 56, 73, 90, 157, 203, 211, 231, 235, 256, 259, 267, 277, 282, 324, 371, 1930], "ζ = 3/8*": [28, 52, 70, 71, 91, 143, 204, 210, 232, 233, 258, 263, 264, 273, 282, 331, 368, 1931], "ζ = 1/2": [30, 63, 66, 68, 100, 133, 204, 209, 232, 232, 259, 261, 268, 269, 282, 334, 367, 1930]}}, "density_of_states": {"bin_width_cm-1": 100, "percent_of_modes": [12, 30, 41, 11, 0, 0, 0, 0, 0, 0, 0, 0, 0, 0, 0, 0, 0, 0, 0, 6]}, "mean_frequency_cm-1": 301, "mean_frequency_by_element_cm-1": {"Sr": 135, "C": 532, "F": 237}, "debye_temperature_of_the_mean_frequency_K": 578, "widest_gap_cm-1": 1556, "branch_groups": [{"branches": 17, "range_cm-1": [0, 374], "kinetic_energy_percent": {"F": 35, "Sr": 35, "C": 29}}, {"branches": 1, "range_cm-1": [1930, 1933], "kinetic_energy_percent": {"C": 100}}], "zero_point_energy_meV_per_atom": 56.0, "vibrational_free_energy_meV_per_atom": {"50 K": 56, "100 K": 53, "200 K": 39, "298 K": 16, "600 K": -97, "1000 K": -302}, "vibrational_entropy_J_per_K_mol_atoms": {"50 K": 2.0, "100 K": 7.7, "200 K": 18.9, "298 K": 27.1, "600 K": 42.9, "1000 K": 55.0}, "isochoric_heat_capacity_J_per_K_mol_atoms": {"50 K": 4.6, "100 K": 12.3, "200 K": 19.4, "298 K": 21.5, "600 K": 23.3, "1000 K": 24.1}, "isochoric_specific_heat_at_298_K_J_per_g_K": 0.544, "mean_on_site_force_constant_N_per_m": {"Sr": 111, "C": 479, "F": 67}, "rms_displacement_along_one_axis_at_298_K_Å": {"Sr": 0.095, "C": 0.118, "F": 0.112}, "rms_displacement_along_one_axis_at_0_K_Å": {"Sr": 0.042, "C": 0.073, "F": 0.065}, "rms_displacement_by_axis_at_298_K_Å": {"Sr": {"a": 0.091, "b": 0.095, "c": 0.099}, "C": {"a": 0.116, "b": 0.126, "c": 0.109}, "F": {"a": 0.114, "b": 0.113, "c": 0.111}}}, "structure": {"cell": {"a": 7.198, "b": 4.097, "c": 7.235, "beta": 95.52}, "sites": [["Sr", "4i", 0.1469, 0, 0.2676], ["C", "4i", 0.453, 0, 0.0682], ["F", "4i", 0.1775, 0, 0.613]], "relaxed_in": "r²SCAN", "starting_structure": "a calculated one from the Alexandria database"}, "ground_state": {"method": "r²SCAN", "program": "dft", "energy_above_hull_meV_per_atom": 16, "magnetic_order": "none"}, "notes_on_the_results": {"notes": ["The optical frequencies at Γ are without the shift of the longitudinal modes, which takes none above the highest.", "The zone's boundary is listed only where a wave doubles the cell. The softest mode there has 73% of its kinetic energy on Sr and 19% on F, and moves the atoms mostly along b."]}, "run_times": {"this_property": ["r²SCAN single point, 49 runs: from 7 s (6 atoms, 128 k-points) to 19 s (12 atoms, 64 k-points) on 4 vCPUs (AMD EPYC), summing to 12 min.", "r²SCAN single point, 58 runs (24 atoms, 32 k-points): 7 to 13 s each on 16 vCPUs (AMD EPYC), summing to 9.4 min.", "r²SCAN DFPT permittivity and Born charges with their ground state (6 atoms, 96 k-points, further k-points of its own for the field's response): 9 s on 16 vCPUs (AMD EPYC).", "phonopy, phonon spectrum and thermal properties from given force constants (6 atoms): 3 s on 4 vCPUs (AMD EPYC).", "phonopy, phonon density of states from given force constants (6 atoms): 2 s on 4 vCPUs (AMD EPYC).", "phonopy, phonon dispersion from given force constants (6 atoms): 2 s on 4 vCPUs (AMD EPYC).", "Together these used 3.4 vCPU-hours."]}}